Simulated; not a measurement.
{"formula": "Al2W3O12", "space_group": "Pbcn", "property": "orbital make-up of the electronic states", "method": {"name": "r²SCAN, with Löwdin's projections of the states", "program": "our DFT code", "known_error": "In our tests on 61 crystals, our DFT code and VASP agreed within 0.05 eV on a centre and 1 point on a share nine times in ten, but another choice of orbitals often changes a share by 10 to 60% of itself, and typically moves a centre by 0.1 eV, or by 0.3 for an early metal's d and 0.7 for a metal's p."}, "notes": ["Our DFT code projects the states on free atoms' orbitals, made orthogonal by Löwdin's method, and our own script averages over energy, so counts and shares are approximate.", "A shell's centre is the mean energy of the middle 80% of its filled states, over all its element's atoms, and its marks are the means around their 10% and 90% points. Its count includes its share of the bonds, so a formally empty shell has one too.", "What a shell has below the lowest energy that is counted, as in the 2s bands of N, O and F, is left out, so its count can be short.", "Energies are from the valence-band top, and states are counted down to −12 eV. A shell may have gaps between its marks, so its centre is a mean and needn't be a level. Weight in a distant band can pull a mark far out, and the centre too.", "The shares of the highest filled and the lowest empty state are means over any states that are degenerate with them. Those within 0.3 eV can differ, since a flatter band nearby can outweigh that state.", "The rest of the states lies in shells that aren't named, such as most elements' outer s, or in no orbital, as between the atoms. Most metals' empty p shells aren't projected on, so their neighbours' counts and shares take in part of that weight.", "These states are calculated without spin–orbit coupling, which would split W 5d.", "The remaining notes are on the crystal's structure and ground state.", "In a wide-gap oxide of Ti, V, Nb, Ta, Mo or W, the gap in r²SCAN is typically 0 to 15% below the measured edge of absorption, by our tests."], "values": {"filled_shells": {"Al 3p": {"electrons_per_atom": 0.6, "centre_eV": -4.46, "lower_mark_eV": -5.0, "upper_mark_eV": -2.3}, "W 5d": {"electrons_per_atom": 3.2, "centre_eV": -3.77, "lower_mark_eV": -5.2, "upper_mark_eV": -2.4}, "O 2p": {"electrons_per_atom": 4.9, "centre_eV": -2.28, "lower_mark_eV": -4.9, "upper_mark_eV": -0.4}}, "shares_within_0.3_eV_of_the_valence_band_top_percent": {"O 2p": 98, "W 5d": 1, "the rest": 1}, "shares_within_0.3_eV_of_the_conduction_band_bottom_percent": {"W 5d": 60, "O 2p": 31, "Al 3p": 2, "the rest": 7}, "shares_of_the_highest_filled_state_percent": {"O 2p": 99, "the rest": 1}, "shares_of_the_lowest_empty_state_percent": {"W 5d": 61, "O 2p": 29, "Al 3p": 2, "the rest": 8}}, "structure": {"cell": {"a": 12.607, "b": 9.075, "c": 9.159}, "sites": [["Al", "8d", 0.1195, 0.2503, 0.0346], ["W", "4c", 0, 0.524, 0.25], ["W", "8d", 0.1448, 0.103, 0.3805], ["O", "8d", 0.0209, 0.1815, 0.4263], ["O", "8d", 0.0642, 0.3651, 0.8817], ["O", "8d", 0.0961, 0.4099, 0.165], ["O", "8d", 0.1394, 0.0902, 0.9076], ["O", "8d", 0.1703, 0.1369, 0.193], ["O", "8d", 0.2444, 0.1818, 0.4922]], "relaxed_in": "r²SCAN", "starting_structure": "a calculated one from the Materials Project"}, "ground_state": {"method": "r²SCAN", "program": "our DFT code", "energy_above_hull_meV_per_atom": 12, "magnetic_order": "none"}, "run_times": {"this_property": ["Our DFT code, r²SCAN single point with density of states (68 atoms, 3×3×3 k-mesh, 180-point k-mesh for the density of states): 2.6 min on 16 vCPUs (AMD EPYC)."]}}